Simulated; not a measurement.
{"formula": "BaAg2MnV2O8", "space_group": "P-3", "property": "phonon spectrum", "method": {"name": "harmonic phonons by finite displacements in r²SCAN+U", "program": "Our DFT code for the forces and phonopy 4.13 for the interpolation, with our own scripts for the force constants and sums", "known_error": "In our tests of r²SCAN, 11 of 136 crystals with a measured structure had an imaginary mode, and in 7 crystals whose lowest mode was at 20i to 73i cm⁻¹, VASP's lay within 9 cm⁻¹ of it."}, "notes": ["The force constants are from frozen waves at 4 distinct wavevectors, on a superlattice that is at least 11 Å across.", "The LO–TO splitting is from Born charges and ε∞ found by perturbation theory in our DFT code with PBEsol+U, on the crystal as relaxed in PBEsol+U, with a U of 3.9 eV on Mn and 2.4 eV on V, so the longitudinal modes and the highest frequency are less sure than the rest.", "The optical frequencies at Γ are without the shift of the longitudinal modes.", "The zone's boundary is listed only where a wave doubles the cell.", "The dispersion's lines are in the reciprocal axes of the conventional cell, and run from Γ up to the wave that doubles the primitive cell. A point with * is interpolated, which is least sure for the lowest branches, and can make a real mode imaginary. At ζ = 0 the longitudinal modes have their shift for that direction.", "A negative frequency is an imaginary one.", "The remaining notes are on the crystal's structure and ground state.", "In our tests on oxides, the gap in r²SCAN with a U missed measured ones by 0.5 eV on average, and was about as often too wide as too narrow.", "r²SCAN+U can choose the wrong magnetic order, or give one to a crystal that really has none."], "caution": "Some of these results are doubtful; see the notes after them.", "values": {"has_imaginary_modes": true, "most_imaginary_frequency_cm-1": -24, "most_imaginary_at": "A", "highest_frequency_cm-1": 930, "optical_frequencies_at_gamma_cm-1": [33, 33, 63, 64, 64, 80, 92, 92, 128, 132, 132, 145, 145, 159, 159, 174, 199, 199, 233, 271, 276, 335, 335, 347, 347, 354, 358, 388, 388, 391, 391, 740, 740, 754, 754, 794, 809, 871, 879], "highest_longitudinal_frequency_at_gamma_cm-1": 922, "frequencies_at_zone_boundary_cm-1": {"A": [-24, -24, 50, 50, 69, 70, 70, 70, 95, 95, 104, 117, 121, 121, 140, 140, 158, 158, 191, 211, 211, 230, 271, 291, 337, 337, 339, 339, 346, 375, 380, 380, 401, 401, 738, 738, 756, 756, 809, 811, 885, 930], "L": [32, 53, 60, 65, 65, 72, 76, 80, 88, 98, 99, 126, 132, 134, 150, 155, 169, 194, 195, 199, 210, 226, 262, 270, 318, 326, 330, 344, 351, 366, 377, 379, 400, 409, 746, 765, 782, 785, 794, 832, 881, 883], "M": [35, 40, 58, 58, 67, 71, 75, 76, 80, 91, 104, 121, 138, 148, 154, 155, 170, 186, 197, 206, 212, 226, 258, 277, 317, 323, 325, 339, 349, 363, 378, 391, 410, 411, 748, 765, 777, 783, 805, 848, 868, 868]}, "dispersion_cm-1": {"(ζ, 0, 0)": {"ζ = 0": [0, 0, 0, 33, 51, 63, 64, 64, 80, 92, 92, 128, 132, 132, 145, 151, 159, 159, 174, 199, 233, 236, 271, 276, 335, 339, 347, 347, 354, 358, 388, 388, 391, 400, 740, 740, 754, 794, 809, 845, 871, 879], "ζ = 1/4*": [30, 34, 48, 58, 62, 67, 75, 77, 80, 89, 100, 120, 129, 134, 149, 157, 162, 166, 174, 206, 229, 234, 268, 277, 318, 331, 337, 346, 351, 368, 376, 391, 402, 406, 744, 754, 760, 795, 803, 848, 869, 873], "ζ = 1/2": [35, 40, 58, 58, 67, 71, 75, 76, 80, 91, 104, 121, 138, 148, 154, 155, 170, 186, 197, 206, 212, 226, 258, 277, 317, 323, 325, 339, 349, 363, 378, 391, 410, 411, 748, 765, 777, 783, 805, 848, 868, 868]}, "(ζ, ζ, 0)": {"ζ = 0": [0, 0, 0, 33, 51, 63, 64, 64, 80, 92, 92, 128, 132, 132, 145, 151, 159, 159, 174, 199, 233, 236, 271, 276, 335, 339, 347, 347, 354, 358, 388, 388, 391, 400, 740, 740, 754, 794, 809, 845, 871, 879], "ζ = 1/3*": [28, 43, 43, 59, 59, 74, 74, 74, 78, 98, 126, 126, 137, 137, 163, 170, 170, 189, 201, 203, 203, 223, 261, 261, 320, 320, 326, 353, 354, 354, 378, 399, 399, 406, 765, 765, 780, 790, 790, 846, 867, 867], "ζ = 1/2": [35, 40, 58, 58, 67, 71, 75, 76, 80, 91, 104, 121, 138, 148, 154, 155, 170, 186, 197, 206, 212, 226, 258, 277, 317, 323, 325, 339, 349, 363, 378, 391, 410, 411, 748, 765, 777, 783, 805, 848, 868, 868]}, "(0, 0, ζ)": {"ζ = 0": [0, 0, 0, 33, 33, 63, 64, 64, 81, 92, 92, 132, 132, 145, 145, 155, 159, 159, 174, 199, 199, 246, 274, 276, 335, 335, 347, 347, 354, 381, 388, 388, 391, 391, 740, 740, 754, 754, 809, 811, 879, 922], "ζ = 1/4*": [-6, -6, 36, 36, 47, 68, 69, 69, 85, 93, 93, 127, 127, 141, 144, 144, 157, 157, 183, 206, 206, 238, 270, 286, 335, 335, 344, 344, 350, 378, 382, 382, 398, 398, 738, 738, 755, 755, 809, 811, 882, 926], "ζ = 1/2": [-24, -24, 50, 50, 69, 70, 70, 70, 95, 95, 104, 117, 121, 121, 140, 140, 158, 158, 191, 211, 211, 230, 271, 291, 337, 337, 339, 339, 346, 375, 380, 380, 401, 401, 738, 738, 756, 756, 809, 811, 885, 930]}}, "density_of_states": {"bin_width_cm-1": 50, "percent_of_modes": [5, 19, 10, 11, 7, 5, 10, 10, 3, 0, 0, 0, 0, 0, 2, 9, 3, 4, 0], "percent_imaginary": 0.1}, "mean_frequency_cm-1": null, "zero_point_energy_meV_per_atom": null, "vibrational_entropy_J_per_K_mol_atoms": null, "isochoric_heat_capacity_J_per_K_mol_atoms": null}, "structure": {"cell": {"a": 5.557, "c": 7.286}, "sites": [["Ag", "2d", "1/3", "2/3", 0.3183], ["Ba", "1a", 0, 0, 0], ["Mn", "1b", 0, 0, 0.5], ["V", "2d", "1/3", "2/3", 0.7548], ["O", "2d", "1/3", "2/3", 0.9848], ["O", "6g", 0.0866, 0.3366, 0.6821]], "relaxed_in": "r²SCAN+U (U = 1.7 eV on Mn and 1 eV on V)", "starting_structure": "a measured one from the Crystallography Open Database"}, "ground_state": {"method": "r²SCAN+U", "program": "our DFT code", "energy_above_hull_meV_per_atom": 8, "magnetic_order": "ferromagnetic", "kind_of_order_is_decided_in_this_method": false}, "notes_on_the_results": {"notes": ["There are imaginary modes at 1 of the 4 wavevectors that were calculated. The lowest calculated mode is 24i cm⁻¹ at A. It has 51% of its kinetic energy on Ba, 31% on O and 15% on Ag, and moves the atoms mostly perpendicular to c. So the crystal would probably distort at 0 K, unless zero-point motion prevents it. Heat can make such a structure stable, which harmonic phonons can't show.", "The sums over the modes don't count as values, since they need every mode to be real. With every imaginary mode, which is 0.1% of all, taken as a real one of the same size, the sums over the zone give a mean frequency of 315 cm⁻¹, a zero-point energy of 58.6 meV per atom, and at 298 K an entropy of 27.2 and a heat capacity of 19.8 J/(K·mol of atoms). The lowest gap in the spectrum runs from 246 to 258 cm⁻¹.", "The forces are those of its calculated ferromagnetic order at 0 K.", "The remaining notes are on the crystal's structure and ground state.", "The magnetic order is undecided, since the lowest states are too close to rank with confidence.", "The gap depends on the order: in r²SCAN+U and on the same k-points, another state, with opposed spins and no net moment, has a gap that is 0.06 eV wider."]}, "run_times": {"this_property": ["Our DFT code, r²SCAN+U single point (14 atoms, 96 k-points, spin-polarised): 30 s on 4 vCPUs (AMD EPYC).", "Our DFT code, r²SCAN+U single point, 68 runs (spin-polarised): from 17 s (14 atoms, 96 k-points) to 59 s (28 atoms, 48 k-points) on 16 vCPUs (AMD EPYC), summing to 41 min.", "Our DFT code, PBEsol+U single point, 2 runs (14 atoms, spin-polarised): 6 s (4×4×4 k-mesh) and 14 s (192 k-points) on 4 vCPUs (AMD EPYC).", "Our DFT code, PBEsol+U relaxation (14 atoms, 4×4×4 k-mesh, spin-polarised, 6 steps): 15 s on 16 vCPUs (Intel Xeon).", "Our DFT code, PBEsol+U single point with band energies, 2 runs (14 atoms, 192 k-points, spin-polarised): 11 s (bands at 52 k-points) and 11 s (bands at 42 k-points) on 16 vCPUs (AMD EPYC).", "Our DFT code, PBEsol+U single point with band energies (14 atoms, 192 k-points, bands at 19 k-points, spin-polarised): 14 s on 4 vCPUs (AMD EPYC).", "Our DFT code, PBEsol+U DFPT permittivity and Born charges with their ground state (14 atoms, 81 k-points, 160-point k-mesh for the field's response in a reduced basis, spin-polarised): 3.0 min on 16 vCPUs (AMD EPYC).", "phonopy, phonon spectrum and thermal properties from given force constants (14 atoms): 17 s on 4 vCPUs (Intel Xeon).", "phonopy, phonon density of states from given force constants (14 atoms): 8 s on 4 vCPUs (Intel Xeon).", "phonopy, phonon dispersion from given force constants (14 atoms): 2 s on 4 vCPUs (Intel Xeon).", "Together these used 12 vCPU-hours."]}}